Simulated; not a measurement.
{"formula": "Sr2U3S8", "space_group": "C2/m", "property": "band gap", "method": {"name": "HSE06, without phonons or spin–orbit coupling", "program": "dft", "known_error": "We have no test on such magnets, and in our tests on four magnetic dioxides of actinides HSE06 missed the measured gap by 0.3 eV on average."}, "notes": ["The least direct gap is taken within one spin.", "HSE06's band edges were sought on its k-mesh, at points where the ground state's bands lie at or near their edges, and where its own levels pointed to a narrower gap. So a place that symmetry doesn't fix is usually taken from those bands, and is only rough.", "HSE06 with spin–orbit coupling isn't set up here for magnets.", "Spin–orbit coupling, which is left out, splits a partly filled f shell, and may change this gap markedly.", "Coordinates of k are in the reciprocal axes of the conventional cell.", "The remaining notes are on the crystal's structure and ground state.", "A partly filled 5f shell has several states in r²SCAN, and a calculation can end in one that is up to 0.1 eV per atom above the lowest, with another gap and another ranking of the magnetic orders.", "The ground state's moments on uranium are the spins alone, without the orbital moments that spin–orbit coupling brings. The real moments on uranium, and their order, may be quite different, or they may vanish.", "r²SCAN puts the filled 5f levels of uranium too high and the empty ones too low, which can close a gap, and then makes its magnetic order unreliable.", "r²SCAN+rVV10 can give a metal moments that are too large, or that the real one lacks, and can choose the wrong order."], "caution": "The crystal's structure or ground state is in some doubt; see the notes after the results.", "values": {"band_gap_eV": 2.06, "gap_type": "indirect, but nearly direct", "valence_top_at": "near k = (0.5, 0, −0.17)", "conduction_bottom_at": "Γ", "least_direct_gap_eV": 2.08, "least_direct_gap_at": "Γ", "band_gap_with_spin_orbit_eV": null}, "structure": {"cell": {"a": 14.219, "b": 8.151, "c": 6.903, "beta": 110.35}, "sites": [["Sr", "4i", 0.2732, 0, 0.844], ["U", "2a", 0, 0, 0], ["U", "4h", 0, 0.259, 0.5], ["S", "4i", 0.1062, 0, 0.4152], ["S", "4i", 0.3874, 0, 0.5559], ["S", "8j", 0.1133, 0.2252, 0.9011]], "relaxed_in": "r²SCAN+rVV10", "starting_structure": "a calculated one from the Alexandria database"}, "ground_state": {"method": "r²SCAN+rVV10", "program": "dft", "energy_above_hull_meV_per_atom": 98, "band_gap_eV": 0.0, "band_gap_with_spin_orbit_eV": 0.0, "magnetic_order": "ferromagnetic", "kind_of_order_is_decided_in_this_method": false}, "notes_on_the_results": {"notes": ["At their nearest, the two edges' k-points lie 0.23 Å⁻¹ apart.", "Both edges belong to the majority spin.", "The structure was relaxed as a metal's, since r²SCAN+rVV10 leaves it no gap.", "The remaining notes are on the crystal's structure and ground state.", "The magnetic order is undecided, since the lowest states are too close to rank with confidence."]}, "run_times": {"this_property": ["HSE06 single point with band energies (13 atoms, 48 k-points, bands at 9 k-points, spin-polarised): 52 min on 16 vCPUs (Intel Xeon).", "PBEsol+U single point, with its SCF unconverged (13 atoms, 9 k-points, spin-polarised): 1.7 min on 4 vCPUs (Intel Xeon).", "PBEsol+U single point, 2 runs (13 atoms, 9 k-points, spin-polarised): 18 s to 2.9 min each on 4 vCPUs (Intel Xeon).", "PBEsol+U search for the lowest filling of the orbitals (13 atoms, 9 k-points, spin-polarised, light settings): 6.2 min on 4 vCPUs (Intel Xeon).", "HSE06 single point with band energies, with its SCF unconverged, 2 runs (13 atoms, 48 k-points, bands at 9 k-points, spin-polarised): 3.1 to 5.6 min each on 32 vCPUs (Intel Xeon).", "Together these used 19 vCPU-hours."]}}